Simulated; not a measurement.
{"formula": "Ba3Al2(HPO3)6", "space_group": "R-3", "property": "spin–orbit splittings at the band edges", "method": {"name": "r²SCAN with spin–orbit coupling", "program": "dft", "known_error": "In our tests on 11 semiconductors with no atom heavier than tellurium, r²SCAN's split-off energies were typically 5% under the measured ones (in Carrier and Wei, arXiv:cond-mat/0403409), while its gaps are usually too narrow, and its spin splittings have had only one test against measurement (Sakano et al., arXiv:1205.3005)."}, "notes": ["The bands, and so the gap, were made self-consistent with spin–orbit coupling, with no atom moved.", "The crystal has an inversion, which with time reversal keeps every level twofold, so no band's spins are split.", "Coordinates of k are in the reciprocal axes of the conventional cell.", "The remaining notes are on the crystal's structure and ground state.", "The gap in r²SCAN is typically 20 to 30% too narrow, by our tests."], "values": {"r²SCAN_gap_without_the_coupling_eV": 6.11, "r²SCAN_gap_with_the_coupling_eV": 6.11, "valence_top_at": "zone-boundary point k = (0, 1, 0.5)", "conduction_bottom_at": "Γ", "valence_spin_splitting_meV": 0, "valence_spin_splitting_coefficient_α_eV_Å": 0, "conduction_spin_splitting_meV": 0, "conduction_spin_splitting_coefficient_α_eV_Å": 0}, "structure": {"cell": {"a": 15.614, "c": 12.468}, "sites": [["Ba", "18f", 0.0088, 0.2604, 0.9173], ["Al", "3a", 0, 0, 0], ["Al", "9e", 0.5, 0, 0], ["H", "18f", 0.0259, 0.8832, 0.5606], ["H", "18f", 0.0347, 0.9296, 0.7521], ["P", "18f", 0.0203, 0.1511, 0.1799], ["P", "18f", 0.05, 0.808, 0.5519], ["O", "18f", 0.0276, 0.5263, 0.2854], ["O", "18f", 0.0406, 0.2877, 0.4053], ["O", "18f", 0.0468, 0.8112, 0.8584], ["O", "18f", 0.058, 0.1152, 0.0853], ["O", "18f", 0.0614, 0.7942, 0.4322], ["O", "18f", 0.1109, 0.5568, 0.91]], "relaxed_in": "r²SCAN", "starting_structure": "a measured one from the Crystallography Open Database"}, "ground_state": {"method": "r²SCAN", "program": "dft", "energy_above_hull_meV_per_atom": 0, "magnetic_order": "none"}, "notes_on_the_results": {"notes": ["Without the coupling, neither edge is a threefold level that lies clear of the other bands, so no split-off energy is given."]}, "run_times": {"this_property": ["r²SCAN+SOC single point with band energies (70 atoms, 3×3×3 k-mesh, with a search for the band edges over many further k-points): 56 s on 16 vCPUs (AMD EPYC)."]}}